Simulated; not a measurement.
{"formula": "Ba5Sr2Au2", "space_group": "P-3m1", "property": "magnetic ground state among collinear orders", "method": {"name": "r²SCAN", "program": "dft", "known_error": "On metals with no moment on V to Ni or in an f shell in our tests, it told rightly whether a magnet has a net moment or is an antiferromagnet in 4 of 7, gave moments to 7 of 18 that have no magnetic order, and made weak magnets' moments several times too large. Its competing phases and elements may have used any of our builds. Put on one zero, their energies agreed within 0.13 meV per atom in nine of ten, but about one magnetic run in fifty ended in another state."}, "notes": ["The moments are spins alone, and a site's is that within a sphere whose radius is about 0.4 of its atom's shortest bond.", "A label such as Ba3 counts that element's sites, in the structure's order.", "The values leave out spin–orbit coupling."], "caution": "Some of these results are doubtful; see the notes after them.", "structure": {"cell": {"a": 4.613, "c": 25.999}, "sites": [["Ba", "1a", 0, 0, 0], ["Ba", "2d", "1/3", "2/3", 0.1481], ["Ba", "2d", "1/3", "2/3", 0.5714], ["Sr", "2c", 0, 0, 0.2913], ["Au", "2d", "1/3", "2/3", 0.9234]], "relaxed_in": "r²SCAN", "starting_structure": "a calculated one from the Alexandria database"}, "values": {"magnetic_order": "antiferromagnetic", "kind_of_order_is_decided_in_this_method": true, "net_moment_μB_per_formula_unit": 0.0, "site_moments_μB": {"Ba3": [0.09, -0.09], "Sr": [0.04, -0.04]}}, "ground_state": {"method": "r²SCAN", "program": "dft", "energy_above_hull_meV_per_atom": 49}, "notes_on_the_results": {"notes": ["By their coarse meshes of k-points, the list's energies can be several meV off.", "Spins are parallel out to 22.12 Å, and opposed in all of the Ba3–Ba3 pairs at 22.44 Å and in all at 22.91 Å. The spins form (001) layers 3.7 to 22.3 Å apart, two up and two down. Only some starts reach its moments, and DFT often gives such a metal moments that the real one lacks, so this one's may not be real.", "This is the lowest state found from nine collinear starts. The list's distances and energies, per magnetic atom, are from rougher runs with fewer k-points, on the structure relaxed from parallel spins. With the two compared states relaxed and with the full k-points, this state lies 12.6 meV per magnetic atom below parallel spins. Most of the moment lies outside the spheres of the atoms that count as magnetic, so these energies aren't couplings between those atoms' spins. The list leaves out further states, from +12.8 up. The atoms that count as magnetic here are 2/5 of the Ba."]}}